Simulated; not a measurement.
{"material": "amorphous Si₆₄Zr₁₇Ca₁₀Al₉ oxynitride with 28% N", "nominal_atomic_percent": {"Al": 3.43, "Ca": 3.81, "N": 17.34, "O": 44.59, "Si": 24.36, "Zr": 6.47}, "how_its_cells_were_made": "The learned potential PET-MAD-S 1.6 cooled 6 melts of about 101 atoms (starting temperature 3400 to 4300 K) at 74 to 95 K/ps, with its pressure corrected to DFT's, to 45% of their starting temperature, and then to 300 K in a few ps. VASP, in r²SCAN+rVV10 without spin, then relaxed each glass's atoms and volume at 0 K. Springs kept the hot anions from pairing. So fast a quench leaves more disorder than a real glass has, and the composition may really crystallise or unmix.", "cell": "Number 6 of 6. One cell's values scatter about the glass's.", "atoms_in_the_cell": {"Al": 4, "Ca": 4, "N": 18, "O": 45, "Si": 25, "Zr": 6}, "structure": {"method": "A learned potential's quench, last relaxed in r²SCAN+rVV10 by our DFT code.", "cubic_cell_side_angstrom": 11.02, "positions_angstrom": {"Al": [[4.21, 4.69, 8.07], [1.42, 6.43, 1.89], [4.06, 5.84, 10.98], [2.4, 3.33, 6.26]], "Ca": [[7.0, 6.68, 6.19], [9.52, 7.14, 3.31], [5.08, 6.07, 3.44], [0.99, 0.61, 6.28]], "N": [[0.07, 5.33, 8.98], [0.97, 6.87, 3.67], [5.32, 8.54, 2.09], [1.35, 9.28, 6.53], [9.0, 5.0, 4.17], [9.09, 1.95, 8.02], [2.12, 2.67, 1.17], [4.16, 3.52, 6.74], [2.57, 5.54, 7.73], [5.39, 1.95, 4.87], [5.09, 6.2, 7.41], [10.64, 3.3, 10.73], [6.23, 4.73, 5.04], [9.65, 4.19, 6.99], [3.62, 8.19, 7.73], [1.29, 4.34, 5.12], [5.04, 2.29, 1.14], [0.41, 5.02, 1.3]], "O": [[6.81, 0.09, 3.65], [6.28, 8.43, 8.06], [3.28, 9.0, 0.31], [5.52, 8.0, 5.01], [4.9, 7.09, 10.06], [10.41, 1.69, 5.02], [6.05, 9.9, 10.22], [4.93, 4.38, 9.64], [9.75, 8.9, 0.32], [6.78, 4.03, 2.61], [7.57, 10.74, 8.35], [9.17, 6.93, 7.39], [0.32, 6.44, 6.37], [3.61, 0.98, 2.9], [6.9, 2.89, 6.73], [9.92, 10.55, 7.21], [7.0, 3.88, 0.15], [8.4, 8.49, 9.35], [2.43, 5.77, 10.34], [10.95, 9.11, 2.56], [3.24, 6.77, 1.66], [7.95, 9.2, 2.46], [0.93, 7.64, 0.73], [7.95, 2.57, 4.3], [3.04, 9.0, 3.09], [2.6, 1.9, 5.22], [10.89, 2.53, 2.67], [2.33, 10.17, 9.11], [3.52, 0.5, 0.2], [3.95, 10.7, 5.12], [7.41, 7.59, 0.5], [7.21, 6.84, 3.02], [4.88, 5.01, 1.28], [10.18, 8.62, 5.01], [9.46, 6.26, 10.78], [1.17, 7.76, 8.73], [1.03, 10.31, 0.39], [6.23, 2.05, 9.46], [7.55, 4.28, 8.7], [0.86, 0.05, 3.9], [9.38, 0.37, 2.9], [1.33, 2.55, 7.55], [7.77, 0.5, 5.94], [2.94, 6.65, 5.34], [7.44, 0.47, 1.09]], "Si": [[10.69, 1.09, 3.52], [3.44, 1.77, 1.44], [5.55, 3.39, 5.86], [10.59, 5.06, 10.8], [3.7, 8.35, 1.71], [8.6, 0.47, 7.36], [2.16, 8.94, 8.01], [3.52, 6.69, 6.86], [2.51, 10.29, 10.74], [6.99, 1.34, 4.79], [8.8, 7.75, 10.73], [8.22, 3.33, 7.53], [1.64, 6.14, 8.99], [7.51, 4.2, 4.03], [0.61, 3.27, 1.24], [7.96, 10.83, 2.44], [1.38, 6.01, 5.06], [3.86, 1.2, 4.51], [6.91, 8.0, 1.97], [5.01, 7.52, 8.52], [7.07, 9.41, 9.08], [10.24, 5.72, 7.44], [6.41, 3.65, 9.7], [0.19, 9.02, 0.99], [5.88, 3.74, 1.33]], "Zr": [[5.08, 9.5, 4.02], [10.81, 3.04, 8.66], [1.14, 9.02, 4.17], [10.37, 3.71, 4.76], [5.87, 0.79, 10.91], [10.42, 8.61, 6.89]]}}, "density": {"method": "The volume that VASP's r²SCAN+rVV10 gave after the learned potential's quench.", "known_error": "It was 4% from the measured density (root mean square) in 45 oxide glasses and dense films.", "g_per_cm3": 3.09}, "thermal_conductivity": {"method": "Calculated by the harmonic theory of Allen and Feldman, in r²SCAN+rVV10 without spin, by our plane-wave PAW DFT code. That relaxed the cell's atoms again at its volume, to 0.003 eV/Å, and found its force constants by perturbation theory, at 500 eV and Γ. They were interpolated to 4×4×4 wavevectors, with the long-ranged forces of the Born charges. A mode's diffusivity sums its couplings to the others by the heat flux, and we gave that sum's delta function a Gaussian's standard deviation of 1.4 meV, which is four spacings of the lower half of the modes. The modes have Bose–Einstein statistics, and the structure is frozen at every temperature. Anharmonicity, the long free paths of sound waves, any electrons' heat and a film's interfaces are left out.", "known_error": "It usually reads low, and it failed its check on films. For about 55 bulk oxide glasses at room temperature, it gave a median 0.8 of the measured value, and 0.65 to 1.1 for eight in ten. About a quarter of those were measured as diffusivities, which we multiplied by our own heat capacities. For 19 oxide and nitride films the median was 0.8 too, but that range was 0.5 to 1.6, and it predicted the changes between one laboratory's films no better than assuming none. In–Zn and In–Ga–Zn oxides read 0.45 to 0.75, and no oxide of Hf or Zr could be checked. Other temperatures are nearly unchecked, and the cold values can be much lower still, as Si₃N₄'s was at 100 K.", "cautions": ["Some of these results are doubtful; see the notes after them."], "at_300_k_w_per_m_k": 0.881, "along_x_y_and_z_at_300_k_w_per_m_k": [0.877, 0.887, 0.878], "by_temperature_w_per_m_k": {"100 K": 0.418, "150 K": 0.593, "200 K": 0.718, "250 K": 0.811, "300 K": 0.881, "400 K": 0.975, "500 K": 1.03, "600 K": 1.07}, "notes_on_the_results": {"cautions": ["In this cell, some interpolated modes away from Γ are imaginary, and are left out."]}}, "dielectric_response": {"method": "Perturbation theory in r²SCAN+rVV10 by our DFT code, on a shifted 2×2×2 mesh, with the ions' part from the harmonic modes at Γ. One soft mode can dominate that part in a cell.", "known_error": "These weren't themselves checked against measurements. In 356 oxide cells both constants were a median 2% above those of a method in VASP, whose static constant erred by about 25% against measured oxides. That one was 1.6 to 1.8 times too high for five of nine films with much La or Zr, and only 0.4 to 0.6 of the four highest measured constants, those of Nb₂O₅, SrTa₂O₆, LaLuO₃ and a bismuth borate.", "electronic_dielectric_constant": 3.16, "static_dielectric_constant": 10.5, "mean_born_charges_e": {"Al": 2.78, "Ca": 2.43, "N": -2.26, "O": -1.93, "Si": 3.27, "Zr": 4.13}}, "run_times": ["r²SCAN+rVV10 relaxation, perturbation theory with a field and Allen–Feldman sums in our DFT code (102 atoms): 452 s on 16 vCPUs (AMD EPYC)."]}